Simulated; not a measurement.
{"formula": "ZnNiAs2O7", "space_group": "P2_1/c", "property": "refractive index and optical absorption", "method": {"name": "r²SCAN+U by independent particles, moved to HSE06's gap, without excitons, local fields, phonons or spin–orbit coupling", "program": "dft", "known_error": "We have no test on magnets, and in our tests on 54 other crystals with direct gaps over 1.2 eV, it missed the refractive index measured below the gap by 3% on average."}, "notes": ["In a magnet one shift for all transitions is crude, and those within an ion's own shell, which colour many such crystals, are missing.", "The onsets share the error of HSE06's gap. In our tests on 44 magnetic insulators of 3d metals, HSE06 missed the measured gap, mostly an edge of absorption, by 0.7 eV on average, and was usually too wide.", "The remaining notes are on the crystal's structure and ground state.", "In our tests on oxides of divalent Mn or Ni, the gap in r²SCAN with a U was mostly too narrow, by up to 1.8 eV.", "r²SCAN+U can choose the wrong magnetic order, or give one to a crystal that really has none."], "structure": {"cell": {"a": 7.173, "b": 8.508, "c": 9.54, "beta": 113.97}, "sites": [["Zn", "4e", 0.2337, 0.0666, 0.1135], ["Ni", "4e", 0.3089, 0.0647, 0.6773], ["As", "4e", 0.0509, 0.7367, 0.735], ["As", "4e", 0.4753, 0.7253, 0.0368], ["O", "4e", 0.022, 0.595, 0.6054], ["O", "4e", 0.1123, 0.5907, 0.1881], ["O", "4e", 0.1505, 0.2451, 0.7172], ["O", "4e", 0.2372, 0.6652, 0.9062], ["O", "4e", 0.3687, 0.2397, 0.5551], ["O", "4e", 0.4547, 0.6014, 0.6143], ["O", "4e", 0.4781, 0.0742, 0.3409]], "relaxed_in": "r²SCAN+U (U = 2.4 eV on Ni)", "starting_structure": "a calculated one from the Materials Project"}, "values": {"refractive_index_at_long_wavelengths": 1.82, "electronic_permittivity": 3.32, "refractive_index_at_589_nm": 1.85, "refractive_index_at_589_nm_by_polarisation": {"at 46° from c": 1.82, "at 22° from a": 1.86, "along b": 1.88}, "birefringence_at_long_wavelengths": 0.058, "birefringence_at_589_nm": 0.061, "abbe_number": 40, "onset_of_direct_absorption_at_1_per_μm_eV": 4.65, "onset_above_band_gap_eV": 0.49, "onset_of_direct_absorption_at_10_per_μm_eV": 5.51, "direct_absorption_at_589_nm_per_μm": 0, "efficiency_of_an_ideal_solar_cell_0.5_μm_thick_by_direct_absorption_percent": 0.0}, "ground_state": {"method": "r²SCAN+U", "program": "dft", "energy_above_hull_meV_per_atom": 21, "magnetic_order": "antiferromagnetic"}, "notes_on_the_results": {"notes": ["Every transition is moved up by 1.14 eV, which makes the least direct gap 4.25 eV, as in HSE06. The band gap in HSE06 is 4.16 eV, and without phonons nothing is absorbed between the two.", "The transition across r²SCAN+U's least direct gap, at Γ, is weak: its Kane energy 2|p|²/m is 0.04 eV, as a mean over polarisations. The first transition at that point whose mean Kane energy is 1 eV or more lies 2.88 eV higher.", "Direct absorption that is under 1 per μm, but can still matter in a thick piece, begins at the least direct gap of 4.25 eV.", "Some polarisation reaches 1 per μm at 4.54 eV, and at 4.87 eV all of them do, a spread of 0.34 eV. The first polarisation lies along a and the last at 36° from c, 77° apart.", "Up to 11 eV, the mean ε₂, smoothed by 0.1 eV, has a peak of 2.6 at 7.6 eV."]}, "run_times": {"this_property": ["HSE06 single point with band energies (44 atoms, 20 k-points, bands at 6 k-points, spin-polarised): 2.3 min on 32 vCPUs (AMD EPYC).", "r²SCAN+U single point with independent-particle optics (44 atoms, 72 k-points, 36-point k-mesh for the optics, 344 bands, k·p interpolation between the k-points, spin-polarised): 3.0 min on 16 vCPUs (AMD EPYC).", "r²SCAN+U single point with independent-particle optics (44 atoms, 72 k-points, 1 k-point for the optics, 86 empty bands, spin-polarised): 6.2 min on 16 vCPUs (AMD EPYC).", "Together these used 3.7 vCPU-hours."]}}